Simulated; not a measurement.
{"formula": "Mg3Pd12Cu", "space_group": "P4/mmm", "property": "plasma frequency and Fermi velocity", "method": {"name": "r²SCAN", "program": "The DFT code and BoltzTraP2 26.3.1", "known_error": "In our tests on 28 metals, its plasma frequencies missed the measured ones by 13% in the median and were mostly too high, most of all in the magnets Fe and FeSn, at 1.7 and 2.6 times the measured."}, "notes": ["BoltzTraP2 interpolated the bands from 10584 irreducible k-points. The sums over the Fermi surface are at 300 K, without spin–orbit coupling. The plasma frequency is Drude's, unscreened. All electrons are taken to have one mean free path λ, which isn't calculated. Correlations that make electrons heavier are left out."], "values": {"plasma_frequency_eV": 5.11, "rms_fermi_velocity_1e5_m_per_s": 3.89, "resistivity_times_mean_free_path_1e-16_ohm_m2": 9.31, "lowest_plasma_frequency_eV": 4.89, "highest_plasma_frequency_eV": 5.21, "resistivity_times_mean_free_path_along_best_axis_1e-16_ohm_m2": 8.9, "resistivity_times_mean_free_path_along_worst_axis_1e-16_ohm_m2": 10.3}, "structure": {"cell": {"a": 3.906, "c": 15.645}, "sites": [["Mg", "1a", 0, 0, 0], ["Mg", "2g", 0, 0, 0.2534], ["Pd", "1c", 0.5, 0.5, 0], ["Pd", "1d", 0.5, 0.5, 0.5], ["Pd", "2h", 0.5, 0.5, 0.2537], ["Pd", "4i", 0, 0.5, 0.1269], ["Pd", "4i", 0, 0.5, 0.3801], ["Cu", "1b", 0, 0, 0.5]], "relaxed_in": "r²SCAN", "starting_structure": "a calculated one from the Alexandria database"}, "ground_state": {"method": "r²SCAN", "program": "dft", "energy_above_hull_meV_per_atom": 14, "magnetic_order": "none"}, "notes_on_the_results": {"notes": ["The plasma frequency is 5.21 eV in the ab plane and 4.89 along c, with a root mean square of 5.11. On their own k-mesh, these sums have 0.98 states per eV and atom at the Fermi level.", "The resistivity times λ is 8.90 × 10⁻¹⁶ Ω m² in the ab plane and 10.3 along c, with a harmonic mean of 9.31."]}, "run_times": {"this_property": ["r²SCAN single point with band energies, 38 runs (16 atoms, 196 k-points): from 13 s (bands at 44 k-points) to 1.8 min (bands at 320 k-points) on 16 vCPUs, summing to 31 min.", "BoltzTraP2, band interpolation and Boltzmann transport, 5 runs (16 atoms, 13 bands): from 6 s (44 irreducible k-points) to 30 s (1,467 irreducible k-points) on 4 vCPUs (AMD EPYC), summing to 66 s.", "BoltzTraP2, band interpolation and Boltzmann transport, 2 runs (16 atoms, 13 bands): 1.9 min (3,900 irreducible k-points) and 8.9 min (10,584 irreducible k-points) on 32 vCPUs.", "Together these used 14 vCPU-hours."]}}